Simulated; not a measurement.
{"property": "core-level binding energies and their shifts (XPS)", "surface": "bare β-Si₃N₄(0001)", "species": "AsH3 (arsine), after a reaction on the surface. It is split into AsH (bonded to the surface's N and Si), H (bonded to the surface's Si) and H (bonded to the surface's N). Within the adsorbate 2 As–H bonds opened.", "structure_from": "r²SCAN+rVV10 in our DFT code relaxed it, after a search with a learned potential. That search was for the whole adsorbate and met this product on the way, so other products may lie lower, and the barrier to it wasn't calculated. In that functional it lies at -3.67 eV from the clean slab and the free adsorbate.", "series": ["Core levels of the products of the adsorption of the hydrides of Ge, As, Se and Br on bare β-Si₃N₄(0001), changing the element", "Core levels of the products of the adsorption of the hydrides of group 15 on bare β-Si₃N₄(0001), changing the element", "Core levels of the products of the adsorption of AsH3 on β-Si₃N₄(0001), changing how the surface is ended"], "slab": "The slab was cut from the bulk crystal, with five atomic planes. Its lowest layers are held at the bulk's places, and their cut bonds are capped with H. Its top was annealed with the learned potential PET-MAD-S 1.6, and r²SCAN+rVV10 then chose among several forms. Here its cell has 45 Si, 60 N, 21 H and As in all, on 1.50 nm², which makes 0.67 of the added species per nm². This is the cleaved face, whose threefold Si and twofold N atoms have states in the gap. The crystal's own narrow channels run straight through the slab, to its held back. The clean face is metastable, as a rearranged form of a slab of 123 atoms lies about 1.5 eV lower in r²SCAN+rVV10.", "definition": "A binding energy is the energy that takes one electron out of that atom's core shell, with the other electrons relaxed and the nuclei held, as in the main line of an X-ray photoelectron spectrum (XPS). It counts from the clean face's vacuum level, with the substrate's own lines held where they are on the clean face, as spectra are aligned in practice. A measured spectrum counts from the sample's Fermi level, and so lies several eV lower, so it's the distances between the lines here, the substrate's included, that compare with one. A shift is this line less the other, so that a positive one is a higher binding energy. Its initial-state part is the change in the depth of the shell's Kohn–Sham level without a hole, and its final-state part is the rest, which is negative where the hole is better screened. Satellites, multiplets and vibrations are left out.", "method": "Plane-wave PAW DFT in VASP 6.6.1, in r²SCAN, HSE06 and PBEsol, all on that one structure, with a cutoff of 450 eV, real-space projectors, Gaussian smearing of 0.05 eV, the Γ point, and the Coulomb kernel cut off across the vacuum. The PAW files are Si_GW, N_GW, H and As_GW. Each energy is the difference of two self-consistent total energies, with and without the hole (ΔSCF). The hole is spherical and has no spin, and the rest of the core is frozen. The runs have no spin. The electron leaves the slab. Our own classical correction turns the thin slab, with a hole in every cell, into a thick solid with one hole. It treats the hole as a charge in a layered dielectric (after Komsa and Pasquarello, Phys. Rev. Lett. 110, 095505, 2013), whose permittivity is the slab's own answer to a field in r²SCAN. With a hole the bands' fillings are held, with few or no empty bands, so VASP's warnings of too few bands and of their order are expected. The energy is minimised until a step gains under 3 meV, or for at most 16 steps (twice, if those still gain over 30), in PBEsol from the ground state's orbitals, and then in each other functional from the last one's. That aims at the state which grows out of the ground state, though where the hole pulls an empty level down, electrons can drift into it. Charges are Bader's, from critic2, and count the hole's own. They're only a rough guide to a shift, since a hole makes its atom's basin swell, and the border between two atoms of one element moves easily. So a species' gain of Bader electrons overstates what the hole draws from the slab, most of all where its atom is bonded to the surface. A bond here is a distance within about 0.4 Å of the sum of two covalent radii.", "scale": "The calculation gives only differences, so each functional is made to match one measured line of each element, which no shift depends on: As 3d5/2 at 41.7 eV from the Fermi level in arsenic (as given by the X-Ray Data Booklet), with HSE06 made to match r²SCAN on AsH3 gas instead; Si 2p3/2 at 107.1 eV in SiH4 gas (our estimate from the 107.3 eV that Ozaki et al., 2016 give for Si 2p, which we take for the doublet's centre); N 1s at 405.52 eV in NH3 gas (as given by Jana and Herbert, 2023). ", "known_errors": "Our lab check was on OH, water and small molecules on oxides, half of them on TiO₂. r²SCAN missed 14 measured shifts between two lines of one element in one sample by 0.30 eV on average, or 11% of their mean size (HSE06 by 0.31 eV and PBEsol by 0.29 eV), and by 1.1 at most, and had the right sign in 14 of the 14 of 0.2 eV or more. It missed 4 distances between lines of unlike elements by 0.34 eV on average, or 0.16% (HSE06 by 0.26 eV and PBEsol by 0.53 eV), and by 0.5 at most. That met our own marks. It had no case like this one, with such a species on this sort of substrate, so these values' errors may be larger. The scale of As is set in a metallic crystal, and carries over to other materials less well. On such scales r²SCAN's binding energies of gases were off from measurements by -0.1 to +0.1 eV for Sn, -1.2 to -0.3 eV for Ti, -1.1 to -0.3 eV for Cr, +0.3 to +0.4 eV for Fe and +0.2 to +0.9 eV for Co (at most 0.3%), and no other element was tested. A distance between such a line and another element's has that error too, and shifts between like compounds should be surer. On the molecules by which we chose the PAW files, r²SCAN's shifts differed on average from those of all-electron PySCF, whose whole core relaxes, by 0.07 eV for As (3%; 3 molecules; 0.03 eV in the final-state part alone), 0.18 eV for Si (7%; 6 molecules; 0.11 eV in the final-state part alone) and 0.04 eV for N (1%; 8 molecules; 0.02 eV in the final-state part alone). In tests on a few insulators and semiconductors, a line moved by 0.03 eV on average and 0.16 at most with the holes twice as far apart, at the same coverage (21 holes, in PBEsol); by 0.03 eV on average and 0.10 at most with a thicker slab (9 holes, in PBEsol); by 0.01 eV on average and 0.08 at most with a finer k-mesh (15 holes, in PBEsol); by 0.03 eV on average and 0.13 at most with a cutoff of 600 eV and exact projectors (9 holes, in r²SCAN). Between our thin slabs of one compound, the distance of the substrate's own lines from each other varies by up to about 0.4 eV (0.7 in SrTiO₃). No shift of a surface species from a free molecule was checked against measurements, and such a one also has the error of the face's vacuum level. The lines are for this coverage, and include the field of the species in the other cells. In three PBEsol tests outside metals, a quarter of the coverage moved a line by 0.14 to 0.37 eV, or 14 to 27% of the species' change to the vacuum level. A line also depends on its structure: bonds 0.02 Å shorter moved one molecule's Hf 4f by 0.22 eV.", "substrate": {"about": "Its own lines are of a hole on one atom near the clean slab's middle, which is only 3 Å under its outermost atoms, moved by their initial-state shifts to the mean of that element's atoms there.", "binding_energy_eV": {"Si 2p3/2": {"r²SCAN": 106.81, "HSE06": 106.81, "PBEsol": 106.73}, "N 1s": {"r²SCAN": 402.64, "HSE06": 402.66, "PBEsol": 402.81}}, "standard_deviation_of_those_atoms'_levels_in_r²SCAN_eV": {"Si": 0.15, "N": 0.25}, "electronic_permittivity_in_the_slab's_middle_in_r²SCAN": 4.3, "change_of_the_vacuum_level_from_the_clean_face's_in_r²SCAN_eV": -0.34}, "lines": [{"line": "As 3d5/2", "atom": "As1", "which_is": "As in AsH, bonded to H, and to N and Si of the surface", "atoms_like_it_with_itself": 1, "bond_lengths_ang": {"H": [1.53], "surface N": [2.0], "surface Si": [2.25]}, "height_over_the_clean_face's_outermost_heavy_atom_ang": 1.3, "binding_energy_eV": {"r²SCAN": 47.7, "HSE06": 47.78, "PBEsol": 47.71}, "shifts": [{"from": "free AsH3's As bonded to 3 H", "eV": {"r²SCAN": -1.24, "HSE06": -1.16, "PBEsol": -1.19}, "initial-state_part_in_r²SCAN_eV": 0.99, "final-state_part_in_r²SCAN_eV": -2.23}], "in_r²SCAN": {"bader_charge_without_and_with_the_hole_e": [0.36, 0.28], "species'_gain_of_bader_electrons_with_the_hole": 0.78, "correction_for_the_hole's_images_already_included_eV": 1.96}}, {"line": "Si 2p3/2", "atom": "Si2", "which_is": "surface Si bonded to 3 N, and to As of the species", "atoms_like_it_with_itself": 1, "bond_lengths_ang": {"N": [1.71, 1.72, 1.77], "species As": [2.25]}, "height_over_the_clean_face's_outermost_heavy_atom_ang": -0.3, "binding_energy_eV": {"r²SCAN": 106.61, "HSE06": 106.64, "PBEsol": 106.57}, "shifts": [{"from": "the substrate's own line", "eV": {"r²SCAN": -0.2, "HSE06": -0.17, "PBEsol": -0.15}, "initial-state_part_in_r²SCAN_eV": 0.07, "final-state_part_in_r²SCAN_eV": -0.27}], "in_r²SCAN": {"bader_charge_without_and_with_the_hole_e": [2.68, 2.19], "correction_for_the_hole's_images_already_included_eV": 1.89}}, {"line": "N 1s", "atom": "N3", "which_is": "surface N bonded to 2 Si, and to As of the species", "atoms_like_it_with_itself": 1, "bond_lengths_ang": {"Si": [1.7, 1.71], "species As": [2.0]}, "height_over_the_clean_face's_outermost_heavy_atom_ang": -0.3, "binding_energy_eV": {"r²SCAN": 402.35, "HSE06": 402.34, "PBEsol": 402.56}, "shifts": [{"from": "the substrate's own line", "eV": {"r²SCAN": -0.29, "HSE06": -0.32, "PBEsol": -0.25}, "initial-state_part_in_r²SCAN_eV": -0.08, "final-state_part_in_r²SCAN_eV": -0.21}], "in_r²SCAN": {"bader_charge_without_and_with_the_hole_e": [-2.01, -1.57], "correction_for_the_hole's_images_already_included_eV": 1.9}}, {"line": "Si 2p3/2", "atom": "Si4", "which_is": "surface Si bonded to H and 3 N", "atoms_like_it_with_itself": 1, "bond_lengths_ang": {"H": [1.46], "N": [1.72, 1.73, 1.79]}, "height_over_the_clean_face's_outermost_heavy_atom_ang": -0.2, "binding_energy_eV": {"r²SCAN": 107.0, "HSE06": 107.02, "PBEsol": 106.92}, "shifts": [{"from": "the substrate's own line", "eV": {"r²SCAN": 0.19, "HSE06": 0.21, "PBEsol": 0.19}, "initial-state_part_in_r²SCAN_eV": 0.04, "final-state_part_in_r²SCAN_eV": 0.15}], "in_r²SCAN": {"bader_charge_without_and_with_the_hole_e": [2.97, 2.73], "correction_for_the_hole's_images_already_included_eV": 1.85}}, {"line": "N 1s", "atom": "N5", "which_is": "surface N bonded to H and 2 Si", "atoms_like_it_with_itself": 1, "bond_lengths_ang": {"H": [1.02], "Si": [1.72, 1.73]}, "height_over_the_clean_face's_outermost_heavy_atom_ang": -0.3, "binding_energy_eV": {"r²SCAN": 403.59, "HSE06": 403.59, "PBEsol": 403.68}, "shifts": [{"from": "the substrate's own line", "eV": {"r²SCAN": 0.96, "HSE06": 0.93, "PBEsol": 0.86}, "initial-state_part_in_r²SCAN_eV": 0.45, "final-state_part_in_r²SCAN_eV": 0.51}], "in_r²SCAN": {"bader_charge_without_and_with_the_hole_e": [-1.97, -1.54], "correction_for_the_hole's_images_already_included_eV": 1.84}}], "agreement_of_the_functionals": {"shifts_whose_sign_they_agree_on": 5, "shifts_whose_sign_they_disagree_on": 0, "their_mean_span": "0.06 eV, or 11% of the shifts' mean size"}, "clean_face's_top_atoms'_binding_energies_in_r²SCAN_eV": ["N bonded to 3 Si, 0.0 Å deep: 404.16", "Si bonded to 3 N, 0.5 Å deep: 107.24", "N bonded to 2 Si, 0.2 Å deep: 401.74", "Si bonded to 4 N, 1.6 Å deep: 106.64", "N bonded to 3 Si, 1.7 Å deep: 402.12", "N bonded to 3 Si, 1.7 Å deep: 402.98"], "structure": {"about": "In Å, with z along the outward normal. The atoms with lines are numbered, and the rest of the species and the slab's nearest atoms follow.", "cell_ang": [[13.158, 0.0, 0.0], [-6.579, 11.395, 0.0], [0.0, 0.0, 20.0]], "atoms": ["As1 0.00 0.00 0.00", "Si2 0.23 -1.58 -1.59", "N3 1.22 -0.18 -1.57", "Si4 0.57 3.09 -1.50", "N5 -1.14 3.25 -1.58", "H 1.02 -0.65 0.95", "H -1.60 3.70 -0.79", "H 1.06 2.37 -0.33", "Si 1.71 0.70 -2.94", "N -0.74 -1.60 -3.01", "Si -2.13 3.30 -2.99", "N 1.01 2.30 -2.98", "N 1.26 -2.99 -1.33", "N 1.25 4.73 -1.33", "N -3.14 4.68 -2.95", "N 3.43 0.89 -2.97", "Si 0.38 -4.40 -1.77", "N -3.20 1.92 -3.02", "Si 2.91 4.69 -1.77", "N 1.21 -0.10 -4.44", "Si 0.20 -1.52 -4.47", "N -1.18 3.24 -4.45", "Si 0.55 3.08 -4.46", "Si -2.46 -1.35 -2.94", "Si 2.91 -2.97 -1.79", "N 3.35 -1.89 -3.02", "Si 0.45 6.16 -1.81", "N -1.20 -4.33 -1.54", "N 3.68 3.30 -1.54", "N -0.71 6.00 -3.03"]}, "run_times": ["the ground state of a slab in VASP, in PBEsol and then r²SCAN and then HSE06, with its answer to a field (127 atoms): 829 s on 16 vCPUs (Intel Xeon).", "a core hole of a slab in VASP, in PBEsol and then r²SCAN and then HSE06, 5 runs (127 atoms): 615 to 781 s each on 16 vCPUs (AMD EPYC, Intel Xeon)."]}